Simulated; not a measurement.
{"formula": "Pt6AuAl", "space_group": "P4/mmm", "property": "electric field gradients and quadrupole couplings", "method": {"name": "r²SCAN", "program": "dft", "known_error": "These runs use's own PAW data, which differ from the ground state's."}, "notes": ["The gradients are for atoms at rest. Vzz is the tensor's principal value of largest size. A coupling is the size of eQVzz/h, for the isotope's tabulated quadrupole moment Q (Stone, IAEA, INDC(NDS)-0833, 2021). A site's number counts its element's sites in the structure's order.", "Spin–orbit coupling is left out, which can move the gradients at and beside Pt and Au. In our tests it moved some heavy elements' by next to nothing, and Bi's in Bi₂Se₃ by over half."], "values": {"sites": {"Pt1": {"Vzz_1e21_V_per_m2": 3.02, "asymmetry": 0.0}, "Pt2": {"Vzz_1e21_V_per_m2": -10.8, "asymmetry": 0.0}, "Pt3": {"Vzz_1e21_V_per_m2": -6.06, "asymmetry": 0.02}, "Au": {"Vzz_1e21_V_per_m2": 2.88, "asymmetry": 0.0, "Vzz_axis": "along c", "isotope": "197Au", "quadrupole_coupling_size_MHz": 38.1, "highest_NQR_line_MHz": 19.0}, "Al": {"Vzz_1e21_V_per_m2": -0.57, "asymmetry": 0.0, "isotope": "27Al", "quadrupole_coupling_size_MHz": 2.02, "highest_NQR_line_MHz": 0.607}}}, "structure": {"cell": {"a": 3.925, "c": 7.93}, "sites": [["Pt", "1a", 0, 0, 0], ["Pt", "1b", 0, 0, 0.5], ["Pt", "4i", 0, 0.5, 0.262], ["Au", "1c", 0.5, 0.5, 0], ["Al", "1d", 0.5, 0.5, 0.5]], "relaxed_in": "r²SCAN", "starting_structure": "a calculated one from the Alexandria database"}, "ground_state": {"method": "r²SCAN", "program": "dft", "energy_above_hull_meV_per_atom": 44, "magnetic_order": "none"}, "notes_on_the_results": {"notes": ["By Löwdin's projections in the DFT code, Au's d orbitals hold 9.65 electrons, and dxy + dx²−y² − (dxz + dyz)/2 − dz² is −0.02, with z along the axis of Vzz. These counts move charge from anions to cations, so they compare only between sites with like neighbours, and to about 0.03 electron. A positive imbalance makes Vzz more positive, but uneven p orbitals, which aren't counted, often outweigh it.", "The gradient at Pt1, Pt2 and Pt3 is what is left of large parts that cancel.", "The gradient at Au is less sure than the known error says. Those of linear gold(I) were 11 to 38% too small, and those of square-planar gold(III) up to 1.9 mm/s off, most of all where the measured one is near zero.", "At Pt1, Pt2, Pt3 and Al, a coarser mesh of k-points may change the gradient by up to a quarter, or by 0.04 × 10²¹ V/m² where it is small.", "We haven't compared a gradient at Pt1, Pt2 and Pt3 with measurement, so the known error doesn't cover it."]}, "run_times": {"this_property": ["r²SCAN single point with electric field gradients (8 atoms, 3,150 k-points): 85 s on 4 vCPUs (Intel Xeon).", "r²SCAN single point with electric field gradients on a coarser k-mesh as a check (8 atoms, 1,536 k-points): 22 s on 4 vCPUs (Intel Xeon).", "r²SCAN single point (8 atoms, 810 k-points): 22 s on 4 vCPUs (AMD EPYC).", "Together these used 8.6 vCPU-minutes."]}}